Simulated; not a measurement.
{"material": "amorphous SiO₂/largely crystalline HfO₂ with an oxide layer of 50% Ag and 50% Mg", "family": "dipole layers between amorphous silica and largely crystalline hafnia", "design": {"dopant": "Mg", "codopant": "Ag", "share": 50}, "added_cations_1e14_per_cm2": {"Ag": 3.63, "Mg": 3.63}, "method": "Learned potentials made this structure. NEP89 quenched the two films, and PET-MAD relaxed them, and then, with every mass set to 25 u, melted the middle of the stack at 5000 K, held it at 3200 K for 4.5 ps, cooled it to 1400 K in 9 ps and then to 100 K, and relaxed it. r²SCAN at 500 eV (PAW, Γ point, dipole correction) then relaxed it for up to 12 steps, towards 0.12 eV/Å. Atoms tagged 0 stayed where the potentials put them, and those tagged 2 moved as one body. The undoped stacks' and crystalline oxides' values were calculated beforehand in the DFT code, with the same PAW files. A threshold shift is the vacuum step of a blank, which is the same stack with a layer of HfO₂, less this stack's.", "check_against_measurements": "This method missed its check: for six elements, differences between mean shifts were 0.32 V off, where 0.25 was allowed and predicting no change gives 0.44. That supports a large change's direction, and not its size. The other quantities are unchecked. No measured shift was compared for Ag.", "limits": "There is no silicon channel, gate metal or fixed charge, and the layer was put at the interface by hand. The potentials have no explicit long-range electrostatics. PET-MAD's energies favour large dipoles more than r²SCAN's do, so it probably exaggerates differences between layers. The slab's free faces can set its gap. The melt's height is fixed by an assumed volume for each oxide, which the added thickness mostly repeats.", "note": "This is one small glass. Its step scatters from glass to glass by 0.6 to 1.2 V, depending on the layer, so only the mean of many is a prediction. A state's shares are as the DFT code divides it among the atoms, and another division would give other shares.", "zero_of_the_shifts": "The blank only adds HfO₂ to HfO₂, which should shift nothing, yet its vacuum step lies 0.26 ± 0.05 V from that of the stack with no layer, for an unknown cause. So the zero of these shifts is unsure by about that much, and those from the blank were mostly more negative than the measured ones.", "threshold_shift_of_all_cells_V": {"mean": -0.776, "standard_error": 0.081, "cells": 123, "mean_from_the_stack_with_no_layer": -0.506}, "r2SCAN": {"vacuum_step_hafnia_less_silica_eV": -1.508, "slab_gap_eV": 2.941, "highest_filled_state_shares": {"O": 0.32, "Si": 0.02, "Hf": 0.0, "Ag": 0.66, "Mg": 0.0}, "lowest_empty_state_shares": {"O": 0.47, "Si": 0.03, "Hf": 0.13, "Ag": 0.36, "Mg": 0.02}, "threshold_shift_V": -0.187, "largest_force_left_eV_per_angstrom": 0.088, "dopants": {"Ag": {"effective_coordination_number": 3.08, "oxygen_bond_angstrom": 2.287, "share_of_its_oxygens_on_Si": 0.67, "share_of_its_oxygens_on_Hf": 0.67}, "Mg": {"effective_coordination_number": 4.36, "oxygen_bond_angstrom": 2.02, "share_of_its_oxygens_on_Si": 0.5, "share_of_its_oxygens_on_Hf": 0.62}}, "Si_O_Si_bridges": 41, "oxygens_on_one_Si": 14, "O_O_bonds": 0}, "structure_from_the_learned_potentials": {"cell_angstrom": [10.5, 10.5, 28.0], "elements": "O O O O O Si Si O O O O O O O Si O O Si O O O Si Si Si Si O O Si O O O Si O Si O O O O O O O Si O O O Si O Si O O Si Si O O Si O Si O O Si Si O O O Si O Si O O Si O Si O O O O Hf Hf O Hf Hf O O O O O O O O Hf O O Hf Hf O Hf O Hf Hf O O O Hf O Hf Hf O Hf O Hf O O O O Hf O Hf Hf O Hf O Hf O Hf O O O O O O O O O O O O O O O Hf Hf Hf O O Ag Ag O Mg Mg O Mg Mg Ag O Ag O O O", "tags": "00010000110000011110000101110100111110010010011010111110110100111001111021121221221111122221212221111121122211212212122211121112221211222121211211111111111111", "positions_angstrom": [[8.595, 2.858, 5.218], [7.49, 2.323, 7.528], [4.572, 2.184, 7.812], [5.157, 6.205, 11.336], [8.938, 7.068, 8.469], [7.246, 3.088, 6.119], [4.482, 1.883, 6.223], [7.182, 4.684, 6.401], [8.663, 3.656, 12.33], [2.577, 2.086, 9.705], [0.291, 10.341, 7.882], [3.583, 8.041, 5.766], [9.866, 8.601, 6.176], [5.073, 6.066, 6.33], [10.054, 2.414, 5.82], [0.003, 5.045, 11.621], [2.493, 5.877, 11.97], [4.109, 1.861, 9.349], [5.111, 2.571, 10.452], [5.875, 2.416, 5.539], [7.478, 7.368, 6.367], [3.532, 6.531, 6.37], [8.811, 2.454, 8.45], [5.507, 7.805, 11.146], [6.568, 6.095, 6.904], [8.973, 3.642, 9.579], [1.113, 1.092, 15.055], [4.787, 2.473, 12.056], [2.935, 6.519, 7.89], [3.464, 4.808, 9.857], [10.207, 0.818, 5.482], [3.209, 9.513, 6.353], [4.275, 4.043, 12.405], [0.738, 9.264, 11.247], [0.091, 5.834, 14.725], [2.093, 9.75, 10.452], [8.96, 1.127, 9.357], [2.65, 5.409, 5.556], [6.499, 6.269, 8.525], [4.454, 0.272, 9.62], [4.184, 0.282, 5.978], [2.167, 3.931, 6.097], [1.143, 6.007, 9.624], [8.343, 9.506, 7.995], [10.048, 2.59, 7.43], [7.678, 6.784, 9.517], [6.044, 2.138, 12.979], [9.527, 10.202, 8.892], [8.184, 5.788, 10.674], [0.786, 3.398, 5.394], [3.879, 5.233, 11.363], [0.295, 1.004, 13.628], [9.978, 9.457, 10.252], [4.244, 8.295, 10.234], [1.085, 6.206, 11.23], [2.064, 4.099, 7.731], [3.473, 9.52, 9.528], [5.667, 8.373, 12.629], [1.741, 9.798, 5.758], [9.015, 4.44, 10.999], [8.673, 8.107, 7.2], [3.147, 9.31, 7.956], [0.702, 7.708, 11.663], [4.717, 9.324, 15.54], [3.354, 8.51, 15.778], [3.262, 2.797, 5.692], [2.335, 5.307, 8.802], [6.924, 7.974, 10.324], [9.218, 0.752, 14.035], [8.417, 0.81, 15.473], [7.821, 6.212, 19.143], [0.245, 10.005, 6.292], [3.884, 2.71, 22.716], [5.01, 2.731, 19.05], [2.578, 6.042, 18.053], [1.443, 2.709, 22.776], [8.99, 0.688, 18.679], [2.592, 4.458, 22.351], [9.092, 7.958, 20.762], [1.036, 9.773, 16.642], [0.004, 6.208, 21.252], [9.133, 9.714, 22.712], [10.368, 6.232, 19.2], [0.068, 4.645, 17.198], [7.855, 9.351, 18.309], [7.382, 10.098, 15.648], [2.824, 8.81, 17.339], [9.132, 2.713, 22.715], [6.691, 2.711, 22.769], [2.591, 0.958, 22.35], [6.372, 0.961, 20.951], [7.322, 4.959, 14.606], [7.838, 4.46, 22.343], [9.237, 4.602, 18.753], [1.442, 9.707, 22.775], [0.005, 2.71, 21.246], [9.095, 0.967, 20.758], [1.024, 2.792, 16.541], [3.638, 1.177, 18.549], [4.827, 1.209, 16.888], [3.574, 1.485, 12.421], [10.339, 9.663, 19.011], [2.591, 7.957, 22.352], [2.058, 9.198, 15.038], [1.48, 6.099, 16.321], [5.253, 6.211, 21.242], [6.368, 4.461, 20.952], [7.839, 7.96, 22.344], [2.16, 4.158, 15.742], [6.241, 2.697, 17.141], [3.844, 0.961, 20.764], [1.865, 0.852, 17.537], [6.692, 6.211, 22.768], [3.885, 9.713, 22.722], [9.232, 7.809, 18.474], [3.843, 7.964, 20.765], [6.524, 6.083, 17.672], [7.841, 0.961, 22.342], [1.12, 0.96, 20.96], [0.007, 9.708, 21.245], [5.058, 6.111, 19.169], [9.0, 5.107, 15.65], [0.702, 10.281, 12.528], [5.254, 2.71, 21.243], [9.602, 0.665, 16.668], [7.19, 1.298, 18.131], [9.916, 2.618, 18.968], [1.118, 4.461, 20.965], [1.444, 6.208, 22.783], [3.887, 6.211, 22.719], [5.148, 4.511, 17.059], [6.692, 9.711, 22.77], [0.264, 7.88, 16.973], [4.834, 9.945, 18.957], [9.089, 4.466, 20.759], [3.84, 4.464, 20.762], [9.133, 6.21, 22.723], [8.373, 6.717, 16.79], [1.12, 7.955, 20.963], [6.077, 9.778, 17.216], [5.253, 9.711, 21.246], [3.721, 4.549, 18.62], [5.657, 7.829, 17.376], [6.369, 7.962, 20.953], [6.11, 10.392, 13.348], [6.464, 6.721, 13.787], [7.452, 2.156, 15.51], [7.442, 3.173, 13.726], [3.912, 7.819, 18.699], [3.192, 6.913, 15.479], [1.966, 1.469, 11.383], [0.047, 4.0, 13.395], [3.674, 0.688, 14.49], [2.483, 3.031, 18.256], [4.301, 4.955, 14.707], [9.935, 3.282, 15.179], [0.681, 2.27, 12.702], [7.758, 4.18, 17.402]]}, "structure_after_r2SCAN": {"cell_angstrom": [10.5, 10.5, 28.0], "elements": "O O O O O Si Si O O O O O O O Si O O Si O O O Si Si Si Si O O Si O O O Si O Si O O O O O O O Si O O O Si O Si O O Si Si O O Si O Si O O Si Si O O O Si O Si O O Si O Si O O O O Hf Hf O Hf Hf O O O O O O O O Hf O O Hf Hf O Hf O Hf Hf O O O Hf O Hf Hf O Hf O Hf O O O O Hf O Hf Hf O Hf O Hf O Hf O O O O O O O O O O O O O O O Hf Hf Hf O O Ag Ag O Mg Mg O Mg Mg Ag O Ag O O O", "tags": "00010000110000011110000101110100111110010010011010111110110100111001111021121221221111122221212221111121122211212212122211121112221211222121211211111111111111", "positions_angstrom": [[8.595, 2.858, 5.218], [7.49, 2.323, 7.528], [4.572, 2.184, 7.812], [5.168, 6.117, 11.266], [8.938, 7.068, 8.469], [7.246, 3.088, 6.119], [4.482, 1.883, 6.223], [7.182, 4.684, 6.401], [8.596, 3.633, 12.267], [2.495, 1.974, 9.606], [0.291, 10.341, 7.882], [3.583, 8.041, 5.766], [9.866, 8.601, 6.176], [5.073, 6.066, 6.33], [10.054, 2.414, 5.82], [0.027, 4.922, 11.551], [2.492, 5.848, 11.939], [4.042, 1.8, 9.304], [5.006, 2.556, 10.392], [5.875, 2.416, 5.539], [7.478, 7.368, 6.367], [3.532, 6.531, 6.37], [8.811, 2.454, 8.45], [5.496, 7.722, 11.105], [6.568, 6.095, 6.904], [8.946, 3.661, 9.535], [0.891, 0.901, 14.905], [4.669, 2.409, 11.977], [2.935, 6.519, 7.89], [3.44, 4.754, 9.838], [10.207, 0.818, 5.482], [3.209, 9.513, 6.353], [4.227, 3.981, 12.36], [0.708, 9.139, 11.185], [-0.154, 5.596, 14.455], [2.072, 9.609, 10.41], [8.981, 1.131, 9.367], [2.65, 5.409, 5.556], [6.499, 6.269, 8.525], [4.43, 0.23, 9.641], [4.184, 0.282, 5.978], [2.167, 3.931, 6.097], [1.141, 6.012, 9.609], [8.343, 9.506, 7.995], [10.048, 2.59, 7.43], [7.687, 6.78, 9.511], [5.948, 1.978, 12.821], [9.527, 10.202, 8.892], [8.217, 5.801, 10.67], [0.786, 3.398, 5.394], [3.866, 5.186, 11.33], [0.116, 0.85, 13.463], [9.953, 9.376, 10.203], [4.253, 8.221, 10.183], [1.067, 6.133, 11.219], [2.064, 4.099, 7.731], [3.471, 9.46, 9.521], [5.597, 8.249, 12.605], [1.741, 9.798, 5.758], [9.003, 4.426, 10.964], [8.673, 8.107, 7.2], [3.147, 9.31, 7.956], [0.623, 7.608, 11.662], [4.462, 9.003, 15.251], [3.084, 8.214, 15.453], [3.262, 2.797, 5.692], [2.335, 5.307, 8.802], [6.923, 7.955, 10.329], [9.035, 0.489, 13.771], [8.186, 0.42, 15.18], [7.561, 5.847, 18.836], [0.245, 10.005, 6.292], [3.63, 2.337, 22.395], [4.763, 2.37, 18.743], [2.359, 5.692, 17.748], [1.189, 2.336, 22.456], [8.715, 0.308, 18.37], [2.338, 4.085, 22.03], [8.838, 7.585, 20.441], [0.782, 9.447, 16.398], [-0.25, 5.835, 20.931], [8.879, 9.34, 22.392], [10.109, 5.878, 18.895], [-0.208, 4.388, 16.906], [7.597, 8.998, 18.019], [7.17, 9.694, 15.33], [2.568, 8.438, 17.031], [8.878, 2.34, 22.394], [6.437, 2.338, 22.449], [2.337, 0.585, 22.029], [6.118, 0.588, 20.63], [7.002, 4.646, 14.48], [7.584, 4.087, 22.023], [8.97, 4.251, 18.442], [1.188, 9.334, 22.454], [-0.249, 2.337, 20.925], [8.841, 0.594, 20.438], [0.728, 2.506, 16.351], [3.405, 0.798, 18.249], [4.571, 0.856, 16.569], [3.421, 1.47, 12.345], [10.076, 9.288, 18.713], [2.337, 7.584, 22.031], [1.802, 8.962, 14.758], [1.232, 5.826, 16.042], [4.999, 5.838, 20.921], [6.114, 4.088, 20.632], [7.585, 7.586, 22.023], [1.803, 3.85, 15.414], [6.0, 2.334, 16.827], [3.59, 0.588, 20.444], [1.596, 0.45, 17.39], [6.438, 5.838, 22.447], [3.631, 9.34, 22.401], [8.975, 7.456, 18.176], [3.589, 7.591, 20.444], [6.266, 5.71, 17.358], [7.587, 0.588, 22.021], [0.866, 0.586, 20.64], [-0.247, 9.335, 20.925], [4.818, 5.746, 18.854], [8.757, 4.85, 15.37], [0.663, 10.171, 12.427], [5.0, 2.337, 20.922], [9.351, 0.257, 16.379], [6.926, 0.934, 17.834], [9.7, 2.258, 18.578], [0.864, 4.088, 20.644], [1.19, 5.835, 22.462], [3.633, 5.838, 22.398], [4.882, 4.136, 16.767], [6.438, 9.338, 22.449], [0.017, 7.54, 16.678], [4.586, 9.569, 18.628], [8.835, 4.093, 20.439], [3.586, 4.091, 20.441], [8.879, 5.837, 22.403], [8.105, 6.421, 16.513], [0.866, 7.582, 20.642], [5.832, 9.402, 16.878], [4.999, 9.338, 20.926], [3.48, 4.187, 18.319], [5.412, 7.455, 17.042], [6.115, 7.588, 20.632], [5.907, 10.304, 12.985], [6.269, 6.539, 13.773], [7.226, 1.756, 15.266], [7.416, 2.888, 13.573], [3.671, 7.452, 18.368], [2.9, 6.625, 15.126], [1.839, 1.371, 11.276], [0.016, 3.841, 13.318], [3.521, 0.54, 14.356], [2.248, 2.685, 17.907], [4.118, 4.666, 14.586], [9.604, 3.004, 14.936], [0.515, 2.124, 12.563], [7.491, 3.827, 17.119]]}, "run_times": ["melt and quench of 2 cells with the learned potential PET-MAD, 64 runs (158 atoms): 2,712 to 5,168 s each on 4 vCPUs (AMD EPYC, Intel Xeon).", "r²SCAN relaxation, 124 runs (158 atoms): 103 to 993 s each on 16 vCPUs (AMD EPYC, Intel Xeon).", "HSE06 single point, 3 runs (158 atoms): 887 to 1,082 s each on 16 vCPUs (Intel Xeon)."]}